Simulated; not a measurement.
{"formula": "OsOF4", "space_group": "P2_1/c", "property": "electric field gradients and quadrupole couplings", "method": {"name": "r²SCAN+rVV10", "program": "dft", "known_error": "These runs use's own PAW data, which differ from the ground state's."}, "notes": ["The gradients are for atoms at rest. Vzz is the tensor's principal value of largest size. A coupling is the size of eQVzz/h, for the isotope's tabulated quadrupole moment Q (Stone, IAEA, INDC(NDS)-0833, 2021). A site's number counts its element's sites in the structure's order.", "Spin–orbit coupling is left out, which can move the gradients at and beside Os. In our tests it moved some heavy elements' by next to nothing, and Bi's in Bi₂Se₃ by over half.", "We haven't compared a gradient at Os with measurement, so the known error doesn't cover it."], "caution": "Some of these results are doubtful; see the notes after them.", "structure": {"cell": {"a": 5.203, "b": 12.421, "c": 5.554, "beta": 117.73}, "sites": [["Os", "4e", 0.0974, 0.145, 0.3198], ["O", "4e", 0.2522, 0.6187, 0.3294], ["F", "4e", 0.025, 0.2104, 0.9498], ["F", "4e", 0.2234, 0.0875, 0.6644], ["F", "4e", 0.2409, 0.0215, 0.234], ["F", "4e", 0.4567, 0.2088, 0.4194]], "relaxed_in": "r²SCAN+rVV10", "starting_structure": "a calculated one from the Materials Project"}, "values": {"sites": {"Os": {"Vzz_1e21_V_per_m2": 13.3, "asymmetry": 0.91, "Vzz_axis": "at 28° to its shortest bond (to O)", "isotope": "189Os", "quadrupole_coupling_size_MHz": 276, "highest_NQR_line_MHz": 156}, "O": {"Vzz_1e21_V_per_m2": -9.39, "asymmetry": 0.09, "isotope": "17O", "quadrupole_coupling_size_MHz": 5.81, "highest_NQR_line_MHz": 1.74}, "F1": {"Vzz_1e21_V_per_m2": 18.1, "asymmetry": 0.36}, "F2": {"Vzz_1e21_V_per_m2": 18.7, "asymmetry": 0.72}, "F3": {"Vzz_1e21_V_per_m2": 19.1, "asymmetry": 0.64}, "F4": {"Vzz_1e21_V_per_m2": 8.11, "asymmetry": 0.42}}}, "ground_state": {"method": "r²SCAN+rVV10", "program": "dft", "energy_above_hull_meV_per_atom": 59, "magnetic_order": "none"}, "notes_on_the_results": {"notes": ["By Löwdin's projections in the DFT code, Os's d orbitals hold 5.45 electrons, and dxy + dx²−y² − (dxz + dyz)/2 − dz² is +0.57, with z along the axis of Vzz. These counts move charge from anions to cations, so they compare only between sites with like neighbours, and to about 0.03 electron. A positive imbalance makes Vzz more positive, but uneven p orbitals, which aren't counted, often outweigh it.", "Where the asymmetry is near 1, Vzz's sign and axis say little.", "The remaining notes are on the crystal's structure and ground state.", "The crystal lies 59 meV per atom above another structure of this formula, one built by analogy with a form of WOF₄, in space group C2/m.", "At its size, the gap in r²SCAN+rVV10 is typically 20 to 40% too narrow, by our tests, and can be under half the real one."]}, "run_times": {"this_property": ["r²SCAN+rVV10 single point with electric field gradients (24 atoms, 147 k-points): 37 s on 4 vCPUs (Intel Xeon).", "r²SCAN+rVV10 single point (24 atoms, 147 k-points): 20 s on 16 vCPUs (AMD EPYC).", "Together these used 7.8 vCPU-minutes."]}}